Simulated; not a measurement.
{"formula": "Pd3VTe8", "space_group": "C2/m", "property": "orbital make-up of the electronic states", "method": {"name": "r²SCAN+rVV10, with Löwdin's projections of the states", "program": "our DFT code", "known_error": "In our tests on 61 crystals, our DFT code and VASP agreed within 0.05 eV on a centre and 1 point on a share nine times in ten, but another choice of orbitals often changes a share by 10 to 60% of itself, and typically moves a centre by 0.1 eV, or by 0.3 for an early metal's d and 0.7 for a metal's p."}, "notes": ["Our DFT code projects the states on free atoms' orbitals, made orthogonal by Löwdin's method, and our own script averages over energy, so counts and shares are approximate.", "A shell's centre is the mean energy of the middle 80% of its filled states, over all its element's atoms, and its marks are the means around their 10% and 90% points. Its count includes its share of the bonds, so a formally empty shell has one too.", "Energies are from the Fermi level, and states are counted down to −12 eV, or −17 for V 3d, Te 5s and Te 5p. A shell may have gaps between its marks, so its centre is a mean and needn't be a level. Weight in a distant band can pull a mark far out, and the centre too.", "Densities of states are of both spins, and are converged to about 5%, except beside narrow peaks and in dips. Those at the Fermi level are averaged over about 0.1 eV, so beside a steep edge they take in its tail.", "The rest of the states lies in shells that aren't named, such as most elements' outer s, or in no orbital, as between the atoms. Most metals' empty p shells aren't projected on, so their neighbours' counts and shares take in part of that weight.", "These states are calculated without spin–orbit coupling, which would split Te 5p.", "The remaining notes are on the crystal's structure and ground state.", "r²SCAN+rVV10 can give a metal moments that are too large, or that the real one lacks, and can choose the wrong order."], "values": {"filled_shells": {"Pd 4d": {"electrons_per_atom": 9.1, "centre_eV": -3.8, "lower_mark_eV": -5.3, "upper_mark_eV": -2.2}, "V 3d": {"electrons_per_atom": 3.9, "centre_eV": -1.39, "lower_mark_eV": -4.1, "upper_mark_eV": -0.3}, "Te 5s": {"electrons_per_atom": 1.9, "centre_eV": -11.52, "lower_mark_eV": -12.6, "upper_mark_eV": -7.2}, "Te 5p": {"electrons_per_atom": 4.2, "centre_eV": -3.16, "lower_mark_eV": -5.5, "upper_mark_eV": -0.8}}, "states_at_the_fermi_level_per_eV_per_atom": 0.47, "mean_states_per_eV_per_atom_in_ranges_from_the_fermi_level": {"−1.5 to 0 eV": 0.64, "−0.3 to 0 eV": 0.45, "0 to 0.3 eV": 0.5, "0 to 1.5 eV": 0.54}, "shares_at_the_fermi_level_percent": {"Te 5p": 58, "V 3d": 25, "Pd 4d": 11, "Te 5s": 3, "the rest": 3}, "states_at_the_fermi_level_per_eV_per_atom_of_its_element": {"Pd 4d": 0.21, "V 3d": 1.41, "Te 5s": 0.022, "Te 5p": 0.41}}, "structure": {"cell": {"a": 10.808, "b": 8.044, "c": 8.786, "beta": 128.01}, "sites": [["Pd", "2a", 0, 0, 0], ["Pd", "4f", 0.25, 0.25, 0.5], ["V", "2b", 0, 0.5, 0], ["Te", "4i", 0.2045, 0, 0.6639], ["Te", "4i", 0.2942, 0, 0.3341], ["Te", "8j", 0.053, 0.2501, 0.8366]], "relaxed_in": "r²SCAN+rVV10", "starting_structure": "a calculated one from the Alexandria database"}, "ground_state": {"method": "r²SCAN+rVV10", "program": "our DFT code", "energy_above_hull_meV_per_atom": 51, "magnetic_order": "antiferromagnetic"}, "notes_on_the_results": {"notes": ["Within 1.5 eV of the Fermi level the density of states, per eV and atom and averaged over about 0.1 eV, is highest (0.81) at −1.30 eV. Within 1.5 eV of the Fermi level it is lowest (0.44) at −0.15 eV."]}, "run_times": {"this_property": ["Our DFT code, r²SCAN+rVV10 single point with density of states (24 atoms, 100 k-points, 600-point k-mesh for the density of states, spin-polarised): 6.5 min on 16 vCPUs (Intel Xeon)."]}}